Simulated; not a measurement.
{"formula": "CaMnCuAs2", "space_group": "I-4m2", "property": "optical response and colour of a metal", "method": {"name": "r²SCAN", "program": "dft", "known_error": "In our tests on 21 metals, its reflectance near 633 nm missed the measured one by 4 percentage points in the median, but by 19 to 28 in copper, TiN and AuAl₂, and in an earlier test by 38 in VN."}, "notes": ["The spectrum is that of independent particles, without local fields or spin–orbit coupling. The free electrons' damping isn't calculated, but taken as 0.1 eV. The transitions between bands are smeared by 0.1 eV, and their lifetimes, which would smooth peaks and dips, are left out.", "A reflectance is a flat surface's at normal incidence, and the colour is that of its mirror reflection in daylight. They and ε are means over polarisations. The film is free-standing and has that mean ε, and the sunlight is AM1.5G. The sphere is far smaller than the wavelength, and a value for a range is a mean over photon energy. The dip is the lowest clear local minimum from 390 to 750 nm, and its place is only rough.", "r²SCAN puts the filled d bands of Cu too high, so any transitions from them begin too low, in a true metal by some tenths of an eV. These are the figures of the magnetic order that is given, and can change much with that order. The plasma energy and colour can be far off if the moments are false.", "The lowest plasmon is taken as the first energy at which ε₁ rises through zero with an ε₂ under 2, or under 5 if that zero is sharp. The strongest peak of energy loss can lie far higher. Over 8 eV ε₁ often grazes zero, so the plasmon can be many eV wide, and another zero could have counted. Its energy hasn't been tested against measurement.", "The remaining notes are on the crystal's structure and ground state.", "r²SCAN can give a metal moments that are too large, or that the real one lacks, and can choose the wrong order."], "values": {"unscreened_plasma_energy_of_free_electrons_eV": 3.52, "polarisation_of_plasmon_and_onset": "none, as they are those of the mean ε", "lowest_plasmon_eV": 15.48, "interband_onset_eV": null, "reflectance_percent": {"450 nm": 38, "550 nm": 35, "633 nm": 32, "650 nm": 32}, "permittivity_at_633_nm": {"ε1": 5.1, "ε2": 8.1}, "dip_in_reflectance": {"wavelength_nm": 650, "reflectance_percent": 32}, "interband_ε2": {"0.5 eV": 17, "0.75 eV": 17, "1 eV": 14, "1.25 eV": 12, "1.5 eV": 9.6, "2 eV": 7.9, "3 eV": 11, "5 eV": 7.9}, "colour_CIELAB": {"L*": 65, "a*": -1, "b*": -4, "C*": 4}, "sunlight_absorbed_by_an_opaque_piece_percent": 59, "daylight_through_a_10_nm_film_percent": 46, "width_of_hyperbolic_range_eV": 0.0, "absorption_of_a_small_sphere_in_water_um2_per_um3": {"400 to 700 nm": 12, "700 to 1350 nm": 10}, "mean_interband_ε2_from_800_to_2500_nm": 14}, "structure": {"cell": {"a": 3.969, "c": 12.193}, "sites": [["Ca", "2a", 0, 0, 0], ["Mn", "2c", 0, 0.5, 0.25], ["Cu", "2d", 0, 0.5, 0.75], ["As", "4e", 0, 0, 0.3723]], "relaxed_in": "r²SCAN", "starting_structure": "a guess, made by putting other elements into a known structure and scaling its cell"}, "ground_state": {"method": "r²SCAN", "program": "dft", "energy_above_hull_meV_per_atom": 62, "magnetic_order": "ferromagnetic"}, "notes_on_the_results": {"notes": ["The free electrons' plasma energy is 3.52 eV (3.5 across c and 3.6 along c). The mean ε₁ first rises through zero at 1.16 eV, but with an ε₂ of 13 that is too damped to count as a plasmon. The lowest zero that is sharp, or has little loss, is the plasmon at 15.48 eV.", "Up to 8 eV, the mean ε₂ of the transitions between bands has local peaks of 13 at 3.3 eV and 12 at 4.2 eV. It is already over 1 at 0.3 eV, the lowest energy that is looked at, so no onset is given. A clear window, in which it stays under 1 just above the plasmon, is looked for only where the plasmon lies under 5 eV.", "At 633 nm, by axis, ε is 6.5 + 4.9i across c and 2.2 + 14i along c. Depending on the polarisation, it reflects 26% across c and 46% along c, a contrast of 20 points.", "The absorption of a small sphere of it in water has no strong, clear peak between 0.5 and 5 eV, but rises to 60 μm² per μm³ by 5 eV. The sphere's plasmon needs ε₁ near −3.5 and a small ε₂.", "From 5.38 eV to 6.12 eV, ε₁ is negative for one polarisation and positive for another, and that is the widest of several such stretches. But to count as hyperbolic it has to be larger in size than ε₂ in both, and no such range is 0.05 eV wide. Within that stretch it comes nearest at 5.68 eV, where ε is 1.3 + 6.1i across c and −1.8 + 5.5i along c."]}, "run_times": {"this_property": ["r²SCAN single point with independent-particle optics (5 atoms, 972 k-points, 486-point k-mesh for the optics, 79 bands, k·p interpolation between the k-points, spin-polarised): 71 s on 4 vCPUs (AMD EPYC)."]}}